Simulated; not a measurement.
{"material": "amorphous La₄₁Si₄₀Zr₁₉ oxide", "family": "optical oxide films and glasses", "design": {"base": "La", "second": "Zr", "second_percent": 19, "third": "Si", "third_percent": 40, "fourth": null, "fourth_percent": 0}, "nominal_atomic_percent": {"La": 14.67, "O": 64.22, "Si": 14.31, "Zr": 6.8}, "method": "The learned potential PET-MAD-S 1.6 cooled 6 melts of about 100 atoms (starting temperature 3800 to 4400 K) at 84 to 97 K/ps, with its pressure corrected to DFT's, to 45% of their starting temperature, and then to 300 K in a few ps. r²SCAN+rVV10 then relaxed each glass's atoms and volume at 0 K. Springs kept the hot anions from pairing. So fast a quench leaves more disorder than a real glass has, and the composition may really crystallise or unmix. VASP then calculated the cells in r²SCAN+rVV10 at one k-point, without spin. A cell counts as relaxed if no force is over 0.15 eV/Å. A learned potential proposes how the ions follow a strain or a field, and directions in which it slides are pinned. That can leave one cell's modulus a fifth too high. The moduli are Voigt's averages, an upper bound. Neighbours are counted within 1.32 times the cation's usual distance to its three nearest anions, and their means are over the cations. The mean bond length averages each kind of bond's median. The formation energy is from the elements' crystals and molecules, whose runs had their own cutoff and k-meshes, with no correction. The electrons' responses are plain r²SCAN's. The spectrum is of independent electrons on a finer mesh, with the empty bands raised by HSE06's shift. Tauc's line is fitted where α is 30,000 to 200,000 per cm, and no gap is given where it ends well below the cells' lowest transitions. The index is at 633 nm, from ε∞ in a finite field, with that spectrum's dispersion.", "check_against_measurements": {"summary": "Against measurements on dense films and bulk glasses of oxides and oxynitrides, this method's mean error, and its root-mean-square error in a change, were: density 1% low and 5% (45 cases); Young's modulus 18% low and 21% (29 cases); index 1% high and 3% (34 cases); dielectric constant κ 3% low and 37% (76 cases); Tauc gap 13% low and 23% (31 cases, and 1 with no value). Over amorphous materials of all sorts, they were 1% high and 2% for 50 bond lengths, and 1% high and 13% for 53 coordination numbers. No formation energy or thermal conductivity was compared.", "properties": {"density": {"bar": "met", "least_change_taken_as_resolved": "12%"}, "Young's modulus": {"bar": "missed, with an error in a change of 21% (23% among films), against a bar of 11% and 64% for predicting no change", "least_change_taken_as_resolved": "26%"}, "refractive index": {"bar": "missed, with an error in a change of 4.1% among films, against a bar of 3.5% and 19% for predicting no change", "least_change_taken_as_resolved": "7%"}, "dielectric constant κ": {"bar": "missed, with an error in a change of 37% (45% among films), against a bar of 15% and 90% for predicting no change", "least_change_taken_as_resolved": "57%"}, "Tauc gap": {"bar": "missed, with an error in a change of 23%, against a bar of 9% and 39% for predicting no change", "least_change_taken_as_resolved": "26%"}, "mean bond length": {"bar": "missed, with an error in a change of 2.7% among films, against a bar of 2% and 22% for predicting no change", "least_change_taken_as_resolved": "4%"}, "mean coordination number": {"bar": "missed, with an error in a change of 13% (15% among films), against a bar of 10% and 69% for predicting no change", "least_change_taken_as_resolved": "17%"}}}, "known_limit": "In the comparison with measurements, five of nine films with much La or Zr had a calculated κ of 1.6 to 1.8 times the measured one, though two of LaLuO₃ had a third too little. So a rise in κ that comes from adding either may not be real.", "density_g_per_cm3": {"mean": 4.837, "standard_error": 0.022, "cells": 6}, "youngs_modulus_gpa": {"mean": 89.555, "standard_error": 4.86, "cells": 6}, "refractive_index": {"mean": 1.891, "standard_error": 0.006, "cells": 4}, "static_dielectric_constant": {"mean": 16.856, "standard_error": 0.451, "cells": 4}, "tauc_gap_ev": {"mean": 5.79, "standard_error": 0.065, "cells": 4}, "mean_coordination": {"mean": 5.785, "standard_error": 0.032, "cells": 6}, "mean_bond_length_angstrom": {"mean": 2.196, "standard_error": 0.006, "cells": 6}, "formation_energy_ev_per_atom": {"mean": -3.475, "standard_error": 0.005, "cells": 6}, "reuss_lower_bound_on_youngs_modulus_gpa": 83.245, "neighbours": {"La": {"O": {"number": 7.42, "median_distance_angstrom": 2.521}}, "O": {"La": {"number": 1.701, "median_distance_angstrom": 2.521}, "Si": {"number": 0.885, "median_distance_angstrom": 1.633}, "Zr": {"number": 0.638, "median_distance_angstrom": 2.113}}, "Si": {"O": {"number": 4.0, "median_distance_angstrom": 1.633}}, "Zr": {"O": {"number": 5.976, "median_distance_angstrom": 2.113}}}, "spectrum": {"note": "Near and below the gap it includes the defect states that so fast a quench leaves.", "photon_energy_ev": [4.8, 5.3, 5.8, 6.3, 6.8, 7.3, 7.8, 8.3, 8.8], "epsilon_2": [0.0, 0.0, 0.024, 0.373, 1.429, 2.503, 2.966, 3.171, 3.443]}, "notes_on_the_results": {"remarks": ["HSE06's highest filled and lowest empty levels at Γ, which may be a defect's, lie 5.77, 5.70, 5.70, 5.44 eV apart in the cells. It puts the six levels on each side of the gap 1.24 eV further apart, on average, than r²SCAN does.", "Tauc's line is fitted to the cells' mean r²SCAN spectrum of independent electrons, raised by that much, where α is 30,000 to 200,000 cm⁻¹. α first reaches 10,000 cm⁻¹ at 5.95 eV and 100,000 cm⁻¹ at 6.55 eV.", "The cells' own indices are 1.900, 1.900, 1.876, 1.889, and those cells' mean density is 4.864 g/cm³."]}, "run_times": ["melt and quench on the learned potential PET-MAD-S 1.6 (with VASP's single points, to correct its pressure), 6 runs (98 to 103 atoms): 3,377 to 4,808 s each on 4 vCPUs (Intel Xeon).", "r²SCAN+rVV10 relaxation in VASP, 6 runs (98 to 103 atoms): 415 to 1,417 s each on 16 vCPUs (AMD EPYC, Intel Xeon).", "r²SCAN response to a field in VASP, 4 runs (98 to 103 atoms): 1,550 to 2,988 s each on 16 vCPUs (AMD EPYC, Intel Xeon).", "r²SCAN+rVV10 force constants in VASP, 4 runs (98 to 103 atoms): 633 to 1,031 s each on 16 vCPUs (AMD EPYC, Intel Xeon).", "r²SCAN+rVV10 elastic constants in VASP, 6 runs (98 to 103 atoms): 1,494 to 2,608 s each on 16 vCPUs (AMD EPYC).", "HSE06 levels in VASP, 4 runs (98 to 103 atoms): 224 to 365 s each on 16 vCPUs (AMD EPYC, Intel Xeon).", "r²SCAN optical spectrum in VASP, 4 runs (98 to 103 atoms): 740 to 1,190 s each on 16 vCPUs (AMD EPYC, Intel Xeon)."]}